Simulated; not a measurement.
{"formula": "Ba3HfRu2O9", "space_group": "P6_3/mmc", "property": "band gap", "method": {"name": "HSE06, without phonons or spin–orbit coupling", "program": "dft", "known_error": "In our one test on a magnet of a 4d or 5d metal HSE06's gap was about 2 eV wider than the measured one, and in 44 magnetic insulators of 3d metals it missed by 0.7 eV on average."}, "notes": ["Whether the gap is direct is judged in the zone of the magnetic cell, which is twice as large as the crystal's primitive cell and folds its bands.", "An atomic sphere holds only a third to three quarters of a 4d or 5d ion's spin.", "The remaining notes are on the crystal's structure and ground state.", "Without a U, r²SCAN can turn an insulating oxide or halide with moments into a metal.", "The magnetic orders were compared without spin–orbit coupling, which is strong on Ru, and can change which is lowest.", "r²SCAN can give a metal moments that are too large, or that the real one lacks, and can choose the wrong order."], "caution": "Some of these results are doubtful; see the notes after them.", "values": {"band_gap_eV": 1.12, "gap_type": "direct", "least_direct_gap_eV": 1.12, "sizes_of_the_largest_moments_within_atomic_spheres_μB": {"Ru": 1.33, "O": 0.11}}, "structure": {"cell": {"a": 5.791, "c": 14.282}, "sites": [["Ba", "2b", 0, 0, 0.25], ["Ba", "4f", "1/3", "2/3", 0.0912], ["Hf", "2a", 0, 0, 0], ["Ru", "4f", "1/3", "2/3", 0.6634], ["O", "6h", 0.5111, 0.0222, 0.25], ["O", "12k", 0.1695, 0.339, 0.5828]], "relaxed_in": "r²SCAN", "starting_structure": "a guess, made by putting other elements into another crystal's structure, and relaxing or resizing it with learned potentials"}, "ground_state": {"method": "r²SCAN", "program": "dft", "energy_above_hull_meV_per_atom": 8, "band_gap_eV": 0.0, "band_gap_with_spin_orbit_eV": 0.0, "magnetic_order": "antiferromagnetic"}, "notes_on_the_results": {"notes": ["HSE06's state is the lower of two that were found with the d or f orbitals filled differently, by 22 meV per atom.", "The moments change markedly in HSE06: one on Ru is 1.33 μB, against 0.50 μB in r²SCAN.", "HSE06 can hold up moments and open a false gap in a compound of a 4d or 5d metal that is really a metal, as many ruthenates and molybdates are.", "The structure was relaxed as a metal's, since r²SCAN leaves it no gap.", "The remaining notes are on the crystal's structure and ground state.", "Spin–orbit coupling takes the ground state's density of states at the Fermi level from 0.14 to 0.19 per eV per atom."]}, "run_times": {"this_property": ["HSE06 single point with band energies (60 atoms, 6 k-points, bands at 9 k-points, spin-polarised): 3.9 min on 32 vCPUs (AMD EPYC).", "PBEsol+U single point, 4 runs (60 atoms, 4 k-points, spin-polarised): 2.8 to 7.3 min each on 4 vCPUs (AMD EPYC), summing to 19 min.", "PBEsol+U single point, 3 runs (60 atoms, 4 k-points, spin-polarised): 4.6 to 7.8 min each on 16 vCPUs (AMD EPYC), summing to 18 min.", "PBEsol+U search for the lowest filling of the orbitals (60 atoms, 4 k-points, spin-polarised, light settings): 23 min on 16 vCPUs (AMD EPYC).", "PBEsol+U single point (60 atoms, 4 k-points, spin-polarised): 57 s on 4 vCPUs (AMD EPYC).", "PBEsol+U single point, with its SCF unconverged (60 atoms, 4 k-points, spin-polarised): 5.9 min on 4 vCPUs (AMD EPYC).", "HSE06 single point with band energies, 2 runs (60 atoms, 6 k-points, spin-polarised): 21 min (bands at 9 k-points) and 34 min (bands at 10 k-points) on 32 vCPUs (AMD EPYC).", "Together these used 44 vCPU-hours."]}}